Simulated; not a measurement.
{"formula": "Sr2Ag3Ga2", "space_group": "Cmcm", "property": "plasma frequency and Fermi velocity", "method": {"name": "r²SCAN", "program": "The DFT code and BoltzTraP2 26.3.1", "known_error": "In our tests on 28 metals, its plasma frequencies missed the measured ones by 13% in the median and were mostly too high, most of all in the magnets Fe and FeSn, at 1.7 and 2.6 times the measured."}, "notes": ["BoltzTraP2 interpolated the bands from 5313 irreducible k-points. The sums over the Fermi surface are at 300 K, without spin–orbit coupling. The plasma frequency is Drude's, unscreened. All electrons are taken to have one mean free path λ, which isn't calculated. Correlations that make electrons heavier are left out."], "structure": {"cell": {"a": 4.535, "b": 20.033, "c": 7.439}, "sites": [["Sr", "4c", 0, 0.0583, 0.25], ["Sr", "4c", 0, 0.8399, 0.25], ["Ag", "4c", 0, 0.2226, 0.25], ["Ag", "8f", 0, 0.4362, 0.0646], ["Ga", "8f", 0, 0.3106, 0.5688]], "relaxed_in": "r²SCAN", "starting_structure": "a calculated one from the Alexandria database"}, "values": {"plasma_frequency_eV": 3.55, "rms_fermi_velocity_1e5_m_per_s": 5.31, "resistivity_times_mean_free_path_1e-16_ohm_m2": 22.6, "lowest_plasma_frequency_eV": 2.95, "highest_plasma_frequency_eV": 3.86, "resistivity_times_mean_free_path_along_best_axis_1e-16_ohm_m2": 19.1, "resistivity_times_mean_free_path_along_worst_axis_1e-16_ohm_m2": 31.5}, "ground_state": {"method": "r²SCAN", "program": "dft", "energy_above_hull_meV_per_atom": 77, "magnetic_order": "none"}, "notes_on_the_results": {"notes": ["The plasma frequency is 3.86 eV along a, 3.78 along c and 2.95 along b, with a root mean square of 3.55. On their own k-mesh, these sums have 0.41 states per eV and atom at the Fermi level.", "The resistivity times λ is 19.1 × 10⁻¹⁶ Ω m² along a, 20.6 along c and 31.5 along b, with a harmonic mean of 22.6."]}, "run_times": {"this_property": ["r²SCAN single point with band energies, 18 runs (14 atoms, 162 k-points): from 9 s (bands at 51 k-points) to 63 s (bands at 886 k-points) on 16 vCPUs (AMD EPYC), summing to 10 min.", "BoltzTraP2, band interpolation and Boltzmann transport, 5 runs (14 atoms): from 3 s (7 bands, 51 irreducible k-points) to 22 s (9 bands, 1,955 irreducible k-points) on 4 vCPUs (Intel Xeon), summing to 43 s.", "BoltzTraP2, band interpolation and Boltzmann transport (14 atoms, 9 bands, 5,313 irreducible k-points): 2.0 min on 32 vCPUs (AMD EPYC).", "Together these used 3.9 vCPU-hours."]}}